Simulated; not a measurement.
{"property": "capture of carriers at a defect's level", "host": "polar orthorhombic HfO₂", "formula": "HfO2", "space_group": "Pca2_1", "defect": "Al on a site of Hf", "symbol": "Al_Hf", "level": "(+1/0)", "series": ["Capture at the levels of Al_Hf in polar orthorhombic HfO₂", "Capture at the (+1/0) level of Al_Hf in polar orthorhombic HfO₂, alone and with a neighbouring defect", "Capture at the (+1/0) level of defects on a site of Hf in polar orthorhombic HfO₂", "Capture at the (+1/0) level of Al on a cation's site, in several hosts"], "method": "Every value is calculated by DFT, and not measured, in our plane-wave PAW DFT code. Each is under its method's name: the screened hybrid HSE06; DD-r²SCAN, which is r²SCAN with a share of 1/ε∞ = 0.212 of unscreened exact exchange; the middle-range hybrid HISS; or plain r²SCAN, whose gap is too narrow. The cell has 144 sites, on r²SCAN's lattice, with one mean-value k-point and smooth cutoffs centred on 510 eV (HSE06 and HISS) and 540 eV (DD-r²SCAN and r²SCAN). Each charge's start came from a search of many sites, shapes and spins in r²SCAN and HSE06, on an earlier build. HSE06 relaxed those starts. To find two states that a downhill path joins, one charge's structure is then given the other charge and relaxed. Each method relaxed both states at those spins, and followed each along the line through the minima, with closed shells kept unpolarised. Lower electronic states were searched for at both minima's structures, and not at the other points. The points take a looser SCF tolerance than the default, which moved a test's energy by under 0.2 meV. Where the carrier leaves its orbital on the defect, the difference of the two curves is extended as a straight line. Levels have Kumagai and Oba's correction (Phys. Rev. B 89, 195205), and count from that method's own band edges. The ions beyond the cell are added, as a second vibration that a point charge displaces, to the relaxation energies, Huang–Rhys factors, light, barriers and cross-sections. Cross-sections follow Alkauskas, Yan and Van de Walle (Phys. Rev. B 90, 075202), on each method's anharmonic curves. All take HSE06's electron–phonon coupling with the bands within 26 meV of the edge, uncorrected for the cell's charge, and a point charge's Sommerfeld factor at HSE06's harmonic mean mass. That analysis is by our own code. There is no spin–orbit coupling, dispersion term, vibrational entropy or narrowing of the gap by vibrations.", "lab_check": {"result": "This kind missed most of the marks that were set before it was compared with measurements. Only its levels passed. The figures are HSE06's, mostly for Si, Ge and GaN, and no gate oxide or silicon nitride was checked.", "levels": "Passed in HSE06 and DD-r²SCAN, and missed in the other two. 55 of 57 were found, and missed by 0.13 eV on average (10% of the gap), and by up to 0.67. DD-r²SCAN's missed by 0.13, HISS's by 0.18 and r²SCAN's by 0.28. Differences within a host missed by 0.14 eV, which is 90% of their mean size, though those over 0.2 eV had the right sign in 93% of pairs. The only three in oxides (Ga₂O₃ and ZnO) were all about 0.4 eV too shallow (34 to 71% of their depth). HSE06's gaps of GaN and AlN are 8% too narrow, and the other hybrids' 5 to 16% too wide. Oxides' gaps may be further off.", "relaxation_energies": "Missed. 20 were too large by 0.17 eV on average (53% of the measured mean), as an offset and not a factor, and the other hybrids' were larger still. In GaN about 0.07 eV of that comes from how the measured ones are defined. Changes within a host were good to 28%, and those over 0.1 eV had the right sign in 96% of pairs. Ten phonon energies were 37% too low, largely as they leave out the ions beyond the cell.", "light": "Missed. All 16 energies were too low, by 0.45 eV on average (17%; DD-r²SCAN's missed by 12% and HISS's by 11%) and by up to 1.3 in ZnO, though changes over 0.2 eV within a host all had the right sign. Ten widths in GaN were within 11% on average, but their order was unreliable.", "cross_sections": "Missed badly. 30 of 44 got a value. The 16 that release under three times their relaxation energy were off by a median factor of 10, and by up to 10⁵. The other 14 were off by a median factor of about 6,000, and by up to 10¹⁰ or more, nearly all too low, as were all 7 at attractive centres.", "barriers": "Missed. The cross-sections' own had a value for only 11, which missed by 0.02 eV on average, or as much as their size. Of the 16 classical barriers on the curves, 8 were under 0.1 eV, and the rest were 0.12 to 2.3 eV. So a high barrier or a small cross-section here doesn't show that the real capture is slow."}, "known_error": "A random sample, of 69 levels of 25 defects, was repeated in HSE06 in a cell about twice as large, at one k-point. In gaps over 2 eV the levels moved by 0.3% of the gap on average, the relaxation energies by 1.5% of their mean and the barriers by 5% of theirs. In narrower gaps those were 1.3%, 7% and 27%, the last mostly in a few cases. Cross-sections typically moved under twofold, but at worst by over 10⁵ (in Ge). By the later, fuller set of those repeats, about one in nine distances between the minima, and one in seven Huang–Rhys factors, moved by 10% or more. Searching 26 crossings in all coordinates changed their barriers by about 20% of their mean, and lowered 5 by over 0.1 eV. In a small cell, VASP's HSE06 repeated 172 sums of the two relaxation energies to 0.3% of their mean in the wider gaps, and to 0.5% in the narrower. In one more it ended in another electronic state, and was 55% higher. A barrier that rests on an extended curve is rough. Searching 61 defects again, with three times the random moves, found a lower state at 7 of their 183 stable charges (4%).", "definitions": "Q is the mass-weighted distance along the straight line from the higher charge's minimum (x = 0) to the lower's (x = 1). A charge's relaxation energy is its energy at the other's structure above its own minimum. Its phonon energy is from the cell's curvature along Q about that minimum, and its Huang–Rhys factor counts the phonons in its relaxation. A barrier on the curves is the least classical energy at which the two states meet, with the carrier at its band's edge. Tunnelling or a crossing off the line can make a real activation energy far lower, and a repulsive centre's field adds to it. Marcus's is (released − λ)²/4λ, for the mean relaxation energy λ, where the two are within twofold. A capture is inverted if it releases more than the final charge's relaxation energy. Light's energies are vertical ones, between the level and that band's edge. They're given where they lie in the gap and both charges keep the carrier on the defect, and don't show that it glows. A width is at half height, for a Gaussian. It takes one vibration along the line for all those in the cell, and so is narrower than they would give wherever soft and stiff ones both take part. A cross-section is for direct capture by many phonons alone, into one final structure, and is the coefficient over √(3kT/m), with the density-of-states mass. It leaves out capture through excited or hydrogen-like states, other vibrations, Auger capture and light, so a real one can be far larger. The carrier is taken to be in its band, though many oxides trap holes by themselves. A host's atom between the sites, with an empty site beside it, has sometimes just swung aside by about 1 Å, with its bonds whole. A small v is a vacancy.", "notes_with_values_in_HSE06_unless_they_name_another_method": ["Some of these results are doubtful; see the notes after them."], "band_gap_eV": {"HSE06": 6.09, "DD-r²SCAN": 6.88, "HISS": 6.97, "r²SCAN": 4.94}, "level_above_valence_band_eV": {"HSE06": 0.49, "DD-r²SCAN": 0.93, "HISS": 1.01, "r²SCAN": -0.15}, "distance_between_the_minima_u½Å": {"HSE06": 3.1, "DD-r²SCAN": 3.2, "HISS": 3.28, "r²SCAN": 2.48}, "longest_move_of_an_atom_Å": {"HSE06": 0.16, "DD-r²SCAN": 0.17, "HISS": 0.17, "r²SCAN": 0.12}, "part_of_each_relaxation_energy_from_ions_beyond_the_cell_eV": 0.29, "states": [{"charge": 1, "net_spin_μB": 2, "structure_in_HSE06": "One Al lies on a 7-fold site of Hf, with 6 O at 1.91 to 2.02 Å.", "relaxation_is_a_rough_one_from_an_extended_curve_in": "HSE06, DD-r²SCAN and r²SCAN", "relaxation_energy_eV": {"HSE06": 1.05, "DD-r²SCAN": 1.23, "HISS": 1.37, "r²SCAN": 0.73}, "phonon_energy_meV": {"HSE06": 28, "DD-r²SCAN": 28, "HISS": 29, "r²SCAN": 21}, "Huang_Rhys_factor": {"HSE06": 31.0, "DD-r²SCAN": 37.0, "HISS": 40.0, "r²SCAN": 25.0}}, {"charge": 0, "net_spin_μB": 1, "structure_in_HSE06": "One Al lies 0.34 Å from a 7-fold site of Hf, with 6 O at 1.91 to 2.01 Å.", "relaxation_energy_eV": {"HSE06": 1.32, "DD-r²SCAN": 1.39, "HISS": 1.49, "r²SCAN": 0.96}, "phonon_energy_meV": {"HSE06": 31, "DD-r²SCAN": 31, "HISS": 32, "r²SCAN": 31}, "Huang_Rhys_factor": {"HSE06": 36.0, "DD-r²SCAN": 39.0, "HISS": 41.0, "r²SCAN": 25.0}}], "electron_capture": {"reaction": "Al_Hf(+1) + e⁻ → Al_Hf(0)", "centre": "attractive", "energy_released_eV": {"HSE06": 5.6, "DD-r²SCAN": 5.95, "HISS": 5.96, "r²SCAN": 5.08}, "barrier_rests_on_an_extended_curve_in": "HSE06, DD-r²SCAN, HISS and r²SCAN", "barrier_on_the_curves_eV": {"HSE06": "over 2.5", "DD-r²SCAN": "over 2.5", "HISS": "over 2.5", "r²SCAN": "over 2.5"}, "Marcus's_barrier_eV": {"HSE06": "over 2.5", "DD-r²SCAN": "over 2.5", "HISS": "over 2.5", "r²SCAN": "over 2.5"}, "emitted_light_eV": {"HSE06": 4.28, "DD-r²SCAN": 4.55, "HISS": 4.47, "r²SCAN": 4.12}, "its_width_at_0_K_eV": {"HSE06": 0.55, "DD-r²SCAN": 0.55, "HISS": 0.57, "r²SCAN": 0.53}, "doubts_on_the_cross_section": "In HSE06 the capture releases over three times its relaxation energy, where one vibration gives far too little, and other routes usually take over. An attractive centre often captures much faster through its hydrogen-like states.", "direct_multiphonon_cross_section_at_300_K_cm²": {"HSE06": "under 1e-24", "DD-r²SCAN": "under 1e-24", "HISS": "under 1e-24", "r²SCAN": "under 1e-24"}, "in_HSE06": {"coupling_eV_per_u½Å": 0.0069, "coupling_taken_at": "Al_Hf(+1)", "Sommerfeld_factor_at_300_K": 10.0}}, "hole_capture": {"reaction": "Al_Hf(0) + h⁺ → Al_Hf(+1)", "centre": "neutral", "energy_released_eV": {"HSE06": 0.49, "DD-r²SCAN": 0.93, "HISS": 1.01, "r²SCAN": -0.15}, "barrier_rests_on_an_extended_curve_in": "DD-r²SCAN and r²SCAN", "barrier_on_the_curves_eV": {"DD-r²SCAN": 0.02, "HISS": 0.03}, "Marcus's_barrier_eV": {"HSE06": 0.1, "DD-r²SCAN": 0.03, "HISS": 0.03, "r²SCAN": 0.29}, "absorbed_light_that_frees_the_carrier_eV": {"HSE06": 1.81, "DD-r²SCAN": 2.32, "HISS": 2.5, "r²SCAN": 0.82}, "doubts_on_the_cross_section": "A value over 1.2e-14 cm² passes what s-wave scattering allows at 300 K, so it only shows that the capture is very fast.", "direct_multiphonon_cross_section_at_300_K_cm²": {"HSE06": 1.3e-15, "DD-r²SCAN": 2e-14, "HISS": 1.5e-14, "r²SCAN": 4.8e-19}, "its_range_among_the_hybrids_in_decades": 1.2, "in_HSE06": {"coupling_eV_per_u½Å": 0.034, "coupling_taken_at": "Al_Hf(+1)", "Sommerfeld_factor_at_300_K": 1.0, "coefficient_at_300_K_cm³_per_s": 8.4e-09, "cross_section_cm²": {"150 K": 5.6e-16, "450 K": 2.2e-15}, "its_activation_energy_near_300_K_eV": 0.03}}, "agreement_between_methods": {"the_level_lies": {"in the gap's lower half": "HSE06, DD-r²SCAN and HISS", "outside the gap": "r²SCAN"}, "the_lower_barrier_on_the_curves_is": {"the hole's": "HSE06, DD-r²SCAN, HISS and r²SCAN"}, "the_electron's_capture_is": {"inverted": "HSE06, DD-r²SCAN, HISS and r²SCAN"}, "the_hole's_capture_is": {"not inverted": "HSE06, DD-r²SCAN, HISS and r²SCAN"}, "range_of_λ_among_the_hybrids_as_percent_of_its_mean": 19}, "atoms_in_HSE06": {"orbital_that_takes_the_carrier": "By Löwdin's projections at x = 0.5 and one k-point, which can make like atoms differ, it has 64% on O6 (mostly p) and 7% on O9 (mostly p), and 4% on the half of the atoms that is furthest from the defect.", "bonds_and_near_distances_that_change_most_Å_from_+1_to_0": ["Hf1–O6 2.309 → 2.149", "Hf2–O6 2.165 → 2.020", "Hf2–O10 2.125 → 2.251", "O6–Al1 2.018 → 1.908", "O1–Al1 1.911 → 2.012", "Hf3–O9 2.199 → 2.130"], "columns": "atom | place at x = 0, in Å from the defect's middle | move to x = 1, in Å | moments at x = 0 and 1, in μB | Bader charges likewise", "nearest_atoms": ["Al1 | 0.00 0.00 0.00 | 0.02 -0.08 0.14 | 0.02 0.01 | 2.59 2.59", "O1 | 0.74 1.18 -1.31 | -0.01 -0.02 0.03 | 0.00 0.00 | -1.49 -1.47", "O2 | -1.43 0.79 1.03 | -0.04 0.03 -0.01 | 0.04 0.00 | -1.46 -1.47", "O3 | 1.41 -1.12 -0.73 | 0.03 0.00 -0.01 | 0.15 0.10 | -1.38 -1.40", "O4 | -0.97 -1.48 -0.82 | -0.01 -0.02 0.04 | 0.75 0.77 | -0.95 -0.94", "O5 | 1.07 1.16 1.16 | -0.01 0.03 0.01 | 0.00 0.00 | -1.46 -1.46", "O6 | 0.30 -1.15 1.63 | 0.03 0.04 0.08 | 0.77 0.01 | -0.91 -1.47", "O7 | -1.93 1.01 -1.49 | -0.03 0.01 -0.02 | 0.02 0.01 | -1.35 -1.34", "Hf1 | 2.16 -0.07 2.48 | -0.07 -0.07 -0.03 | 0.00 0.00 | 2.77 2.78", "O8 | -2.26 -1.84 1.72 | -0.05 0.00 0.01 | 0.03 0.00 | -1.36 -1.37", "O9 | 2.88 -1.79 1.70 | 0.08 -0.02 0.01 | 0.05 0.00 | -1.36 -1.38", "Hf2 | -0.60 -2.93 2.47 | 0.07 0.14 -0.03 | 0.01 0.00 | 2.78 2.78", "O10 | -1.80 -4.19 3.69 | 0.01 0.02 0.00 | 0.00 0.00 | -1.39 -1.40", "Hf3 | 4.69 -2.81 2.42 | 0.02 0.00 0.00 | 0.00 0.00 | 2.79 2.78"]}, "curves_in_HSE06": {"columns": "x | Q in u½Å | the cell's energy in eV above its own minimum, of Al_Hf(+1) | of Al_Hf(0). Brackets mark a point that the curve leaves out, as one charge's electrons are changing their state there or before it, and a dash one that wasn't obtained.", "points": ["-1.71 | -5.30 | 2.600 | –", "-1.25 | -3.89 | 1.400 | –", "-0.82 | -2.55 | 0.601 | (2.608)", "-0.40 | -1.25 | 0.145 | 1.932", "0.00 | 0.00 | 0.000 | 1.026", "0.25 | 0.77 | 0.054 | 0.591", "0.50 | 1.55 | 0.210 | 0.269", "0.75 | 2.32 | 0.443 | 0.069", "1.00 | 3.10 | (0.576) | 0.000", "1.36 | 4.21 | (0.709) | 0.150", "1.71 | 5.31 | (1.144) | 0.614", "2.06 | 6.38 | (1.915) | 1.416", "2.41 | 7.48 | (3.086) | 2.619"]}, "host_crystal": {"primitive_cell_Å": ["0.0000 5.0301 0.0000", "0.0000 0.0000 5.0588", "5.2461 0.0000 0.0000"], "supercell_matrix": [[-2, 1, -1], [1, -2, -1], [-1, -2, 1]], "nearest_image_Å": 12.4, "means_over_directions_in_r²SCAN": {"optical_permittivity": 4.71, "static_permittivity": 21.6, "mean_longitudinal_optical_phonon_meV": 81}, "masses_of_one_band_and_valley_in_HSE06": {"electron": {"density_of_states": 1.9, "harmonic_mean": 1.8}, "hole": {"density_of_states": 3.5, "harmonic_mean": 1.9}}}, "notes_on_the_results": {"notes_with_values_in_HSE06_unless_they_name_another_method": ["The search for starts, in HSE06 or r²SCAN, met a state well under its own lowest Al_Hf(+1), at this charge or another, in which the host had rearranged further or another defect had formed. That state wasn't taken as a start.", "The search for starts, in HSE06 or r²SCAN, met a state well under its own lowest Al_Hf(0), at this charge or another, in which the host had rearranged further or another defect had formed. That state wasn't taken as a start.", "In r²SCAN the level lies outside the gap, so one of the two charges would give up its carrier to a band.", "With no defect, this host traps two holes in HSE06 as an O–O bond, and this level is little deeper than that, if at all. "]}, "run_times": ["HSE06 relaxation and search for lower electronic states in our DFT code, 3 runs (144 atoms): 38 to 42 s each on one H100.", "HSE06 in our DFT code: both charges' relaxations, the points of both curves, and the searches for lower electronic states (144 atoms): 338 s on one H100.", "HSE06 relaxation of the perfect supercell, and band edges in the primitive cell, in our DFT code (144 atoms): 20 s on one H200.", "HSE06 electron–phonon couplings with the band edges in our DFT code (144 atoms): 148 s on one H100.", "DD-r²SCAN in our DFT code: both charges' relaxations, the points of both curves, and the searches for lower electronic states (144 atoms): 437 s on one H100.", "DD-r²SCAN relaxation of the perfect supercell, and band edges in the primitive cell, in our DFT code (144 atoms): 23 s on one H200.", "HISS in our DFT code: both charges' relaxations, the points of both curves, and the searches for lower electronic states (144 atoms): 442 s on one H100.", "HISS relaxation of the perfect supercell, and band edges in the primitive cell, in our DFT code (144 atoms): 46 s on one H200.", "r²SCAN in our DFT code: both charges' relaxations, the points of both curves, and the searches for lower electronic states (144 atoms): 1,717 s on 32 vCPUs (AMD EPYC 9755).", "r²SCAN relaxation of the perfect supercell, and band edges in the primitive cell, in our DFT code (144 atoms): 34 s on 32 vCPUs (AMD EPYC)."]}